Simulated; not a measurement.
{"formula": "LaIr2Si", "space_group": "Cmcm", "property": "surface energy and work function", "of": {"face": "(1 0 0)", "termination": "LaIr2Si, with LaIr2Si at 2.08 Å beneath it as cut"}, "method": {"name": "r²SCAN on a slab", "program": "dft", "known_error": "In our r²SCAN tests, work functions were 0.2 eV too low on average and up to 0.7 (37 faces of 16 crystals), and five elements' mean surface energies within 21% of measurement; compounds' are untested."}, "notes": ["The surface stress is rough: in our test on one face of a metal, it went from 0.8 to 1.9 N/m with the mesh and the thickness.", "The cut breaks 21.9 La–Ir (3.08 to 3.40 Å), 11.0 La–Si (3.25 Å), 5.5 Ir–Ir (2.93 Å) and 5.5 Ir–Si (2.42 Å) bonds per nm², for the two new faces together.", "The slab is bare and stoichiometric. A learned potential (PET-OMat) chose its cut and starting positions, from which r²SCAN relaxed it. A reconstruction may have been missed, and no other thickness was tried.", "The values leave out spin–orbit coupling."], "structure": {"cell": {"a": 4.16, "b": 17.747, "c": 4.115}, "sites": [["La", "4c", 0, 0.0991, 0.25], ["Ir", "4c", 0, 0.4553, 0.25], ["Ir", "4c", 0, 0.7508, 0.25], ["Si", "4c", 0, 0.3207, 0.25]], "relaxed_in": "r²SCAN", "starting_structure": "a calculated one from the Open Quantum Materials Database", "slab": {"atoms": 40, "thickness_A": 10.4, "surface_cell": {"a": 4.12, "b": 17.75, "gamma": 90.0}}}, "values": {"surface_energy_J_per_m2": 1.82, "work_function_eV": 3.89, "tensile_surface_stress_averaged_over_directions_N_per_m": 2.3, "outer_atoms_move_out_from_slab_middle_A": {"La": -0.07, "Ir": {"least": -0.22, "greatest": 0.1}, "Si": 0.1}}, "ground_state": {"method": "r²SCAN", "program": "dft", "energy_above_hull_meV_per_atom": 0, "magnetic_order": "none"}, "run_times": {"this_property": ["The learned potential PET-OMat, first guess at the structure, which DFT may not use (8 atoms): 11 s on 4 vCPUs (AMD EPYC).", "The learned potential PET-OMat, screening and relaxations of candidate slabs, 3 runs (at most 112 atoms): from 29 s (1 face) to 3.0 min (14 faces) on 16 vCPUs (AMD EPYC), summing to 4.0 min.", "r²SCAN relaxation in a fixed cell, 3 runs (cell with vacuum): from 12 s (16 atoms, 81 k-points, 5 steps) to 39 s (40 atoms, 27 k-points, 7 steps) on 16 vCPUs (AMD EPYC), summing to 79 s.", "r²SCAN single point, 6 runs: from 12 s (8 atoms, 1,792 k-points) to 39 s (40 atoms, 56 k-points, cell with vacuum) on 16 vCPUs, summing to 2.4 min.", "Together these used 2.1 vCPU-hours.", "These runs were for 3 cuts of its faces together."]}}